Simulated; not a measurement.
{"formula": "Ta2V3Mo6", "space_group": "C2/m", "property": "plasma frequency and Fermi velocity", "method": {"name": "r²SCAN", "program": "The DFT code and BoltzTraP2 26.3.1", "known_error": "In our tests on 28 metals, its plasma frequencies missed the measured ones by 13% in the median and were mostly too high, most of all in the magnets Fe and FeSn, at 1.7 and 2.6 times the measured."}, "notes": ["BoltzTraP2 interpolated the bands from 9676 irreducible k-points. The sums over the Fermi surface are at 300 K, without spin–orbit coupling. The plasma frequency is Drude's, unscreened. All electrons are taken to have one mean free path λ, which isn't calculated. Correlations that make electrons heavier are left out.", "These are the figures of the magnetic order that is given, and can change much with that order."], "caution": "Some of these results are doubtful; see the notes after them.", "values": {"plasma_frequency_eV": 5.13, "rms_fermi_velocity_1e5_m_per_s": 5.09, "resistivity_times_mean_free_path_1e-16_ohm_m2": 10.5, "lowest_plasma_frequency_eV": 4.45, "highest_plasma_frequency_eV": 6.17, "resistivity_times_mean_free_path_along_best_axis_1e-16_ohm_m2": 7.51, "resistivity_times_mean_free_path_along_worst_axis_1e-16_ohm_m2": 13.8}, "structure": {"cell": {"a": 28.101, "b": 4.395, "c": 2.748, "beta": 93.71}, "sites": [["Ta", "4i", 0.4533, 0, 0.6359], ["V", "2a", 0, 0, 0], ["V", "4i", 0.1837, 0, 0.4543], ["Mo", "4i", 0.0943, 0, 0.7341], ["Mo", "4i", 0.272, 0, 0.1814], ["Mo", "4i", 0.3604, 0, 0.9158]], "relaxed_in": "r²SCAN", "starting_structure": "a calculated one from the Alexandria database"}, "ground_state": {"method": "r²SCAN", "program": "dft", "energy_above_hull_meV_per_atom": 81, "magnetic_order": "antiferromagnetic", "kind_of_order_is_decided_in_this_method": false}, "notes_on_the_results": {"notes": ["The plasma frequency is 6.17 eV at 2° from c, 4.58 along b and 4.45 at 2° from the normal to the bc plane, with a root mean square of 5.13. On their own k-mesh, these sums have 0.60 states per eV and atom at the Fermi level.", "The resistivity times λ is 7.51 × 10⁻¹⁶ Ω m² along c, 12.6 along b and 13.8 normal to the bc plane, with a harmonic mean of 10.5.", "These figures aren't quite converged: between the two densest k-meshes that were used, the lowest, the middle and the highest plasma frequency differ by 0.22, 0.16 and 0.07 eV, and their root mean square by 3%.", "The remaining notes are on the crystal's structure and ground state.", "The magnetic order is undecided, since the lowest states are too close to rank with confidence. DFT often gives a metal weak moments that the real one lacks, so this one's may not be real."]}, "run_times": {"this_property": ["r²SCAN single point with band energies, 62 runs (22 atoms, 270 k-points, spin-polarised): from 65 s (bands at 68 k-points) to 3.1 min (bands at 312 k-points) on 16 vCPUs, summing to 2.1 h.", "BoltzTraP2, band interpolation and Boltzmann transport, 4 runs (22 atoms, 36 bands): from 7 s (68 irreducible k-points) to 21 s (1,288 irreducible k-points) on 4 vCPUs (AMD EPYC), summing to 48 s.", "BoltzTraP2, band interpolation and Boltzmann transport, 2 runs (22 atoms, 36 bands): 45 s (3,514 irreducible k-points) and 5.9 min (9,676 irreducible k-points) on 32 vCPUs (AMD EPYC).", "Together these used 37 vCPU-hours."]}}